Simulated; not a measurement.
{"material": "amorphous SiO₂/largely crystalline HfO₂ with an oxide layer of 75% Sr and 25% Ta", "family": "dipole layers between amorphous silica and largely crystalline hafnia", "design": {"dopant": "Sr", "codopant": "Ta", "share": 25}, "added_cations_1e14_per_cm2": {"Sr": 5.44, "Ta": 1.81}, "method": "Learned potentials made this structure. NEP89 quenched the two films, and PET-MAD relaxed them, and then, with every mass set to 25 u, melted the middle of the stack at 5000 K, held it at 3200 K for 4.5 ps, cooled it to 1400 K in 9 ps and then to 100 K, and relaxed it. r²SCAN at 500 eV (PAW, Γ point, dipole correction) then relaxed it for up to 12 steps, towards 0.12 eV/Å. Atoms tagged 0 stayed where the potentials put them, and those tagged 2 moved as one body. The undoped stacks' and crystalline oxides' values were calculated beforehand in the DFT code, with the same PAW files. A threshold shift is the vacuum step of a blank, which is the same stack with a layer of HfO₂, less this stack's.", "check_against_measurements": "This method missed its check: for six elements, differences between mean shifts were 0.32 V off, where 0.25 was allowed and predicting no change gives 0.44. That supports a large change's direction, and not its size. The other quantities are unchecked. Measured with Sr alone, in other stacks: the most negative of five caps of unknown dose (Kirsch et al., Applied Physics Letters, 2008), whose shifts were 0.25 to 0.6 V in size (Sivasubramani et al., VLSI Symposium 2007).", "limits": "There is no silicon channel, gate metal or fixed charge, and the layer was put at the interface by hand. The potentials have no explicit long-range electrostatics. PET-MAD's energies favour large dipoles more than r²SCAN's do, so it probably exaggerates differences between layers. The slab's free faces can set its gap. The melt's height is fixed by an assumed volume for each oxide, which the added thickness mostly repeats.", "note": "This is one small glass. Its step scatters from glass to glass by 0.6 to 1.2 V, depending on the layer, so only the mean of many is a prediction. A state's shares are as the DFT code divides it among the atoms, and another division would give other shares.", "zero_of_the_shifts": "The blank only adds HfO₂ to HfO₂, which should shift nothing, yet its vacuum step lies 0.26 ± 0.05 V from that of the stack with no layer, for an unknown cause. So the zero of these shifts is unsure by about that much, and those from the blank were mostly more negative than the measured ones.", "threshold_shift_of_all_cells_V": {"mean": -0.908, "standard_error": 0.078, "cells": 128, "mean_from_the_stack_with_no_layer": -0.643}, "r2SCAN": {"vacuum_step_hafnia_less_silica_eV": 0.251, "slab_gap_eV": 3.885, "highest_filled_state_shares": {"O": 0.95, "Si": 0.0, "Hf": 0.05, "Sr": 0.0, "Ta": 0.0}, "lowest_empty_state_shares": {"O": 0.69, "Si": 0.21, "Hf": 0.01, "Sr": 0.08, "Ta": 0.0}, "threshold_shift_V": -1.353, "largest_force_left_eV_per_angstrom": 0.094, "dopants": {"Sr": {"effective_coordination_number": 4.72, "oxygen_bond_angstrom": 2.515, "share_of_its_oxygens_on_Si": 0.56, "share_of_its_oxygens_on_Hf": 0.36}, "Ta": {"effective_coordination_number": 4.47, "oxygen_bond_angstrom": 1.903, "share_of_its_oxygens_on_Si": 0.11, "share_of_its_oxygens_on_Hf": 0.67}}, "Si_O_Si_bridges": 44, "oxygens_on_one_Si": 8, "O_O_bonds": 0}, "structure_from_the_learned_potentials": {"cell_angstrom": [10.5, 10.5, 29.0], "elements": "O Si O Si O O Si Si O Si O Si O O O O Si O O O O Si Si O O O Si O O O O O Si O O O O Si O O O O Si O O Si Si Si O O O Si O O Si O O O O O O Si Si O O O O O Si Si Si Si O O O O O Hf O Hf O Hf O O O O Hf O O O Hf O O O Hf Hf O O O O O Hf O O O Hf O O O O O Hf Hf Hf Hf Hf Hf O O Hf O O O O Hf Hf O Hf O O Hf O Hf O O O O Hf Hf Hf O O O O Sr Sr O O O Sr Sr O O Sr O Sr O O Ta O O Ta O", "tags": "1100011110000011101010000110011010101000100101000000110010011111111111001212111211112212122112111112212212221221121221222122121222221111221212111111111111111111111", "positions_angstrom": [[5.288, 0.824, 13.955], [6.646, 2.448, 10.978], [5.775, 4.204, 5.374], [0.482, 7.724, 6.017], [7.397, 4.171, 7.384], [2.476, 2.745, 12.222], [5.532, 10.364, 10.57], [5.534, 9.799, 13.484], [6.302, 3.757, 11.851], [7.151, 4.893, 5.937], [1.87, 5.605, 8.252], [2.647, 4.184, 8.263], [4.549, 8.046, 6.275], [10.038, 4.964, 7.248], [6.94, 2.734, 9.434], [7.759, 5.264, 9.789], [6.617, 6.43, 9.571], [0.224, 9.252, 5.472], [7.583, 7.735, 9.599], [6.677, 8.81, 7.388], [5.391, 1.441, 10.996], [1.114, 0.074, 5.925], [10.056, 5.0, 5.617], [2.691, 8.866, 8.178], [0.391, 0.531, 7.293], [0.351, 3.759, 13.524], [2.619, 4.026, 11.202], [0.072, 7.45, 7.592], [1.223, 1.496, 5.144], [10.239, 5.998, 9.749], [0.176, 1.625, 11.984], [8.544, 4.627, 5.113], [3.031, 8.677, 9.799], [0.797, 4.043, 5.137], [1.43, 1.528, 14.437], [3.434, 2.932, 5.428], [6.812, 10.256, 9.566], [5.918, 7.465, 6.906], [4.088, 4.281, 7.527], [10.306, 6.548, 5.135], [4.645, 5.375, 13.224], [8.363, 1.619, 7.478], [0.286, 5.98, 8.273], [9.626, 3.546, 10.441], [2.669, 10.062, 5.978], [0.37, 5.273, 12.879], [9.507, 0.617, 8.101], [7.537, 9.067, 8.733], [5.611, 6.534, 8.198], [2.092, 7.518, 5.965], [8.942, 9.605, 8.205], [4.738, 3.371, 6.331], [8.027, 1.764, 11.543], [9.9, 1.134, 9.608], [7.131, 2.637, 7.868], [1.788, 3.089, 7.39], [9.438, 5.512, 12.102], [5.706, 2.26, 7.101], [6.842, 6.506, 5.969], [1.602, 5.16, 11.729], [4.161, 9.988, 9.825], [9.499, 2.022, 10.936], [5.284, 5.077, 11.816], [5.898, 6.315, 11.002], [2.305, 3.445, 9.7], [3.58, 7.328, 10.338], [5.835, 9.538, 11.89], [1.83, 9.295, 10.663], [1.12, 2.372, 13.14], [9.172, 5.105, 10.553], [1.808, 2.898, 5.753], [3.081, 8.616, 6.613], [0.153, 0.314, 18.185], [2.002, 8.992, 23.883], [0.363, 2.98, 18.119], [5.502, 8.99, 23.879], [5.436, 2.694, 19.925], [0.225, 6.865, 19.768], [5.645, 9.467, 16.458], [3.753, 2.593, 23.445], [9.081, 2.7, 19.976], [3.716, 1.56, 19.699], [7.267, 0.25, 18.357], [3.68, 5.48, 18.281], [3.755, 4.062, 22.054], [7.254, 4.061, 22.063], [5.431, 4.157, 18.464], [2.011, 6.549, 23.828], [1.974, 7.921, 19.918], [0.252, 4.065, 22.067], [7.251, 2.588, 23.45], [0.348, 5.542, 18.2], [5.419, 0.2, 20.192], [9.001, 6.548, 23.835], [3.762, 6.873, 19.733], [0.301, 1.577, 19.766], [3.708, 0.26, 18.125], [0.118, 8.25, 18.251], [1.977, 5.432, 20.253], [2.006, 3.741, 23.875], [7.256, 1.336, 21.864], [5.446, 9.463, 18.526], [3.76, 6.59, 21.869], [0.244, 1.339, 21.869], [8.92, 7.988, 20.013], [5.505, 5.179, 22.351], [0.25, 9.311, 22.07], [7.255, 6.589, 21.873], [7.835, 6.904, 15.599], [3.75, 9.31, 22.063], [9.0, 3.74, 23.883], [9.075, 4.168, 18.551], [2.03, 4.206, 18.657], [3.753, 7.841, 23.456], [1.984, 9.362, 18.366], [0.252, 7.844, 23.463], [9.002, 5.18, 22.359], [1.982, 0.196, 20.149], [5.503, 1.296, 23.815], [7.252, 7.841, 23.459], [3.751, 1.335, 21.864], [9.056, 0.205, 20.244], [7.254, 9.308, 22.065], [5.503, 6.546, 23.829], [8.984, 9.505, 18.598], [0.25, 2.592, 23.453], [1.764, 9.169, 16.416], [5.503, 10.424, 22.346], [0.254, 6.591, 21.878], [9.0, 8.992, 23.887], [2.0, 10.428, 22.352], [5.499, 3.738, 23.876], [7.263, 6.822, 19.703], [5.576, 7.957, 19.938], [9.031, 4.126, 16.453], [9.02, 5.446, 20.186], [2.0, 1.3, 23.82], [9.0, 10.428, 22.353], [7.242, 1.654, 19.763], [2.005, 5.181, 22.353], [2.017, 2.747, 20.059], [8.998, 1.297, 23.826], [7.284, 3.071, 18.294], [7.385, 5.55, 18.115], [3.436, 0.022, 15.506], [5.251, 3.186, 14.264], [4.241, 8.931, 13.874], [0.802, 6.43, 13.856], [3.671, 3.001, 18.122], [1.972, 0.915, 9.848], [10.118, 1.589, 16.151], [3.772, 8.269, 18.248], [6.946, 9.228, 14.161], [0.207, 7.394, 16.001], [4.099, 4.487, 10.865], [2.978, 7.355, 12.65], [5.562, 5.426, 20.131], [7.386, 4.24, 14.295], [7.286, 8.721, 15.936], [5.741, 4.345, 16.397], [7.286, 8.236, 18.017], [7.466, 5.011, 15.898], [8.877, 9.62, 16.33]]}, "structure_after_r2SCAN": {"cell_angstrom": [10.5, 10.5, 29.0], "elements": "O Si O Si O O Si Si O Si O Si O O O O Si O O O O Si Si O O O Si O O O O O Si O O O O Si O O O O Si O O Si Si Si O O O Si O O Si O O O O O O Si Si O O O O O Si Si Si Si O O O O O Hf O Hf O Hf O O O O Hf O O O Hf O O O Hf Hf O O O O O Hf O O O Hf O O O O O Hf Hf Hf Hf Hf Hf O O Hf O O O O Hf Hf O Hf O O Hf O Hf O O O O Hf Hf Hf O O O O Sr Sr O O O Sr Sr O O Sr O Sr O O Ta O O Ta O", "tags": "1100011110000011101010000110011010101000100101000000110010011111111111001212111211112212122112111112212212221221121221222122121222221111221212111111111111111111111", "positions_angstrom": [[5.295, 0.765, 14.091], [6.627, 2.442, 10.988], [5.775, 4.204, 5.374], [0.482, 7.724, 6.017], [7.397, 4.171, 7.384], [2.435, 2.748, 12.226], [5.539, 10.322, 10.654], [5.492, 9.738, 13.611], [6.277, 3.758, 11.843], [7.151, 4.893, 5.937], [1.87, 5.605, 8.252], [2.647, 4.184, 8.263], [4.549, 8.046, 6.275], [10.038, 4.964, 7.248], [6.905, 2.713, 9.431], [7.742, 5.245, 9.794], [6.609, 6.42, 9.58], [0.224, 9.252, 5.472], [7.585, 7.716, 9.574], [6.677, 8.81, 7.388], [5.388, 1.414, 11.029], [1.114, 0.074, 5.925], [10.056, 5.0, 5.617], [2.691, 8.866, 8.178], [0.391, 0.531, 7.293], [0.341, 3.775, 13.536], [2.591, 4.037, 11.208], [0.072, 7.45, 7.592], [1.223, 1.496, 5.144], [10.217, 5.99, 9.739], [0.16, 1.635, 11.985], [8.544, 4.627, 5.113], [3.022, 8.645, 9.802], [0.797, 4.043, 5.137], [1.393, 1.502, 14.445], [3.434, 2.932, 5.428], [6.804, 10.208, 9.622], [5.918, 7.465, 6.906], [4.088, 4.281, 7.527], [10.306, 6.548, 5.135], [4.573, 5.364, 13.209], [8.363, 1.619, 7.478], [0.286, 5.98, 8.273], [9.615, 3.536, 10.41], [2.669, 10.062, 5.978], [0.343, 5.282, 12.89], [9.507, 0.617, 8.101], [7.537, 9.067, 8.733], [5.611, 6.534, 8.198], [2.092, 7.518, 5.965], [8.942, 9.605, 8.205], [4.738, 3.371, 6.331], [8.016, 1.769, 11.542], [9.9, 1.122, 9.613], [7.131, 2.637, 7.868], [1.788, 3.089, 7.39], [9.417, 5.494, 12.097], [5.706, 2.26, 7.101], [6.842, 6.506, 5.969], [1.577, 5.171, 11.739], [4.167, 9.936, 9.905], [9.486, 2.021, 10.929], [5.251, 5.07, 11.821], [5.887, 6.307, 11.01], [2.279, 3.456, 9.701], [3.55, 7.279, 10.322], [5.838, 9.535, 12.0], [1.82, 9.245, 10.677], [1.083, 2.375, 13.174], [9.158, 5.093, 10.55], [1.808, 2.898, 5.753], [3.081, 8.616, 6.613], [-0.024, 0.042, 18.404], [1.846, 8.728, 24.072], [0.218, 2.69, 18.3], [5.346, 8.726, 24.067], [5.269, 2.442, 20.117], [0.076, 6.588, 19.94], [5.482, 9.212, 16.63], [3.597, 2.328, 23.634], [8.921, 2.438, 20.153], [3.568, 1.307, 19.899], [7.116, -0.021, 18.542], [3.524, 5.217, 18.464], [3.599, 3.798, 22.243], [7.098, 3.796, 22.252], [5.261, 3.879, 18.639], [1.855, 6.285, 24.016], [1.814, 7.669, 20.102], [0.096, 3.801, 22.255], [7.095, 2.324, 23.638], [0.19, 5.249, 18.39], [5.272, -0.061, 20.374], [8.845, 6.284, 24.023], [3.6, 6.613, 19.913], [0.137, 1.318, 19.968], [3.582, 0.009, 18.323], [-0.008, 7.976, 18.4], [1.824, 5.179, 20.433], [1.85, 3.476, 24.063], [7.1, 1.071, 22.052], [5.292, 9.199, 18.71], [3.604, 6.326, 22.057], [0.088, 1.075, 22.057], [8.77, 7.718, 20.18], [5.349, 4.915, 22.54], [0.094, 9.046, 22.258], [7.099, 6.324, 22.061], [7.71, 6.677, 15.786], [3.595, 9.046, 22.251], [8.844, 3.475, 24.071], [8.926, 3.885, 18.722], [1.87, 3.936, 18.851], [3.597, 7.577, 23.644], [1.835, 9.139, 18.578], [0.096, 7.579, 23.651], [8.846, 4.916, 22.547], [1.828, -0.067, 20.317], [5.347, 1.032, 24.004], [7.096, 7.576, 23.648], [3.595, 1.071, 22.052], [8.892, -0.063, 20.432], [7.098, 9.043, 22.253], [5.348, 6.282, 24.017], [8.834, 9.235, 18.795], [0.094, 2.328, 23.642], [1.593, 9.182, 16.577], [5.347, 10.16, 22.534], [0.098, 6.327, 22.066], [8.844, 8.727, 24.076], [1.844, 10.163, 22.54], [5.344, 3.474, 24.064], [7.114, 6.542, 19.882], [5.425, 7.69, 20.101], [8.847, 3.758, 16.611], [8.855, 5.174, 20.361], [1.844, 1.036, 24.008], [8.844, 10.164, 22.541], [7.078, 1.382, 19.956], [1.849, 4.917, 22.541], [1.862, 2.49, 20.254], [8.842, 1.033, 24.014], [7.105, 2.811, 18.501], [7.28, 5.301, 18.254], [3.426, -0.103, 15.738], [5.117, 3.137, 14.318], [4.135, 8.931, 13.922], [0.751, 6.443, 13.873], [3.514, 2.729, 18.293], [1.988, 0.916, 10.053], [10.155, 1.24, 16.324], [3.597, 8.01, 18.417], [6.819, 9.051, 14.337], [0.088, 7.397, 16.059], [4.077, 4.474, 10.858], [2.912, 7.364, 12.671], [5.426, 5.16, 20.288], [7.236, 4.158, 14.416], [7.144, 8.483, 16.12], [5.612, 4.086, 16.546], [7.135, 7.976, 18.172], [7.348, 4.767, 16.095], [8.756, 9.365, 16.492]]}, "run_times": ["melt and quench of 2 cells with the learned potential PET-MAD, 64 runs (163 atoms): 2,571 to 5,003 s each on 4 vCPUs (AMD EPYC, Intel Xeon).", "r²SCAN relaxation, 128 runs (163 atoms): 130 to 856 s each on 16 vCPUs (AMD EPYC, Intel Xeon).", "HSE06 single point, 4 runs (163 atoms): 419 to 709 s each on 16 vCPUs (AMD EPYC, Intel Xeon)."]}